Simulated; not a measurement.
{"formula": "NiCuGa", "space_group": "Cm", "property": "optical response and colour of a metal", "method": {"name": "r²SCAN", "program": "dft", "known_error": "In our tests on 21 metals, its reflectance near 633 nm missed the measured one by 4 percentage points in the median, but by 19 to 28 in copper, TiN and AuAl₂, and in an earlier test by 38 in VN."}, "notes": ["The spectrum is that of independent particles, without local fields or spin–orbit coupling. The free electrons' damping isn't calculated, but taken as 0.1 eV. The transitions between bands are smeared by 0.1 eV, and their lifetimes, which would smooth peaks and dips, are left out.", "A reflectance is a flat surface's at normal incidence, and the colour is that of its mirror reflection in daylight. They and ε are means over polarisations. The film is free-standing and has that mean ε, and the sunlight is AM1.5G. The sphere is far smaller than the wavelength, and a value for a range is a mean over photon energy.", "r²SCAN puts the filled d bands of Cu too high, so any transitions from them begin too low, in a true metal by some tenths of an eV.", "The lowest plasmon is taken as the first energy at which ε₁ rises through zero with an ε₂ under 2, or under 5 if that zero is sharp. The strongest peak of energy loss can lie far higher. Over 8 eV ε₁ often grazes zero, so the plasmon can be many eV wide, and another zero could have counted. Its energy hasn't been tested against measurement."], "values": {"unscreened_plasma_energy_of_free_electrons_eV": 6.6, "least_unscreened_plasma_energy_over_polarisations_eV": 5.93, "polarisation_of_plasmon_and_onset": "in the direction in which the crystal conducts best", "lowest_plasmon_eV": 15.13, "interband_onset_eV": null, "reflectance_percent": {"450 nm": 46, "550 nm": 45, "633 nm": 54, "650 nm": 56}, "permittivity_at_633_nm": {"ε1": -4.8, "ε2": 11}, "interband_ε2": {"0.5 eV": 56, "0.75 eV": 25, "1 eV": 15, "1.25 eV": 10, "1.5 eV": 11, "2 eV": 9.9, "3 eV": 11, "5 eV": 10}, "plasmonic_quality_−ε1/ε2_at_633_nm": 0.45, "colour_CIELAB": {"L*": 74, "a*": 7, "b*": 1, "C*": 7}, "sunlight_absorbed_by_an_opaque_piece_percent": 35, "daylight_through_a_10_nm_film_percent": 39, "width_of_hyperbolic_range_eV": 0.0, "absorption_of_a_small_sphere_in_water_um2_per_um3": {"400 to 700 nm": 22, "700 to 1350 nm": 6.2}, "mean_interband_ε2_from_800_to_2500_nm": 19}, "structure": {"cell": {"a": 7.306, "b": 3.886, "c": 5.031, "beta": 96.17}, "sites": [["Ni", "2a", 0, 0, 0], ["Ni", "2a", 0.3229, 0, 0.6906], ["Cu", "2a", 0.3306, 0, 0.1888], ["Cu", "2a", 0.6592, 0, 0.3628], ["Ga", "2a", 0.6664, 0, 0.8739], ["Ga", "2a", 0.9891, 0, 0.5028]], "relaxed_in": "r²SCAN", "starting_structure": "a calculated one from the Alexandria database"}, "ground_state": {"method": "r²SCAN", "program": "dft", "energy_above_hull_meV_per_atom": 43, "magnetic_order": "none"}, "notes_on_the_results": {"notes": ["The free electrons' plasma energy is 6.60 eV (7.1 perpendicular to the bc plane, 6.7 along b and 5.9 along c). The plasmon is given for light polarised in the direction in which the crystal conducts best. That polarisation's ε₁ first rises through zero at 3.56 eV, but with an ε₂ of 8.4 that is too damped to count as a plasmon. The lowest zero that is sharp, or has little loss, is the plasmon at 15.13 eV.", "Up to 8 eV, the mean ε₂ of the transitions between bands has local peaks of 12 at 2.8 eV and 10 at 4.9 eV. For light polarised in the direction in which the crystal conducts best, the ε₂ of the transitions between bands is already over 1 at 0.3 eV, the lowest energy that is looked at, so no onset is given. A clear window, in which it stays under 1 just above the plasmon, is looked for only where the plasmon lies under 5 eV.", "At 633 nm, by axis, ε is −7.9 + 11i at 26° from a, −3.7 + 9.9i along b and −2.6 + 11i at 32° from c. Depending on the polarisation, the reflectance runs from 49 to 62%, a contrast of 13 points.", "The absorption of a small sphere of it in water has no strong, clear peak between 0.5 and 5 eV, but rises to 45 μm² per μm³ by 5 eV. The sphere's plasmon needs ε₁ near −3.5 and a small ε₂.", "From 2.22 eV to 3.76 eV, ε₁ is negative for one polarisation and positive for another, and that is the widest of several such stretches. But to count as hyperbolic it has to be larger in size than ε₂ in both, and no such range is 0.05 eV wide. Within that stretch it comes nearest at 2.37 eV, where ε is −2.0 + 11i at 19° from a and 1.9 + 10i at 26° from c."]}, "run_times": {"this_property": ["r²SCAN single point with independent-particle optics (6 atoms, 847 k-points, 86 bands, k·p interpolation between the k-points): 2.3 min on 4 vCPUs (AMD EPYC)."]}}